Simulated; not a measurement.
{"formula": "LaFeO3", "space_group": "Pnma", "property": "the gap and the moments in a hybrid functional", "method": {"name": "a hybrid functional, starting from the crystal as relaxed in r²SCAN+U (U = 2.5 eV on Fe)", "program": "dft", "settings": {"hybrid": "r2SCANh"}, "run_in": "r²SCANh", "as_run": ["The DFT code calculated the crystal as relaxed in r²SCAN+U, with no atom moved and in its magnetic order, in r²SCANh, which has 10% exact exchange at every range, with the rest of exchange and correlation from r²SCAN."], "in_general": "Bands and any moments are made self-consistent in the hybrid from the ground state's magnetic order, with atoms held and without spin–orbit coupling. The less a crystal screens, the more exact exchange it needs. In our tests against 125 nonmagnetic solids' measured gaps, HSE06 was mostly nearer where PBE0 gave under 5 eV, which averaged 0.5 too wide. PBE0 was nearer above. Beyond 6.5 eV both fell short. The DFT code gives the levels and the moments, and our own scripts find the band edges among them."}, "notes": ["The DFT code calculated the crystal as relaxed in r²SCAN+U, with no atom moved and in its magnetic order, in r²SCANh, which has 10% exact exchange at every range, with the rest of exchange and correlation from r²SCAN."], "values": {"band_gap_by_r²SCANh_in_eV": 3.12}, "structure": {"cell": {"a": 5.588, "b": 7.869, "c": 5.557}, "sites": [["La", "4c", 0.0328, 0.25, 0.4928], ["Fe", "4a", 0, 0, 0], ["O", "4c", 0.4838, 0.25, 0.5769], ["O", "8d", 0.2154, 0.541, 0.716]], "relaxed_in": "r²SCAN+U (U = 2.5 eV on Fe)", "starting_structure": "a measured one from the Crystallography Open Database"}, "notes_on_the_results": {"notes": ["Band gap (r²SCANh): 3.12 eV, direct, at the zone-boundary point k = (0, 0.5, 0.5). The conduction bands are as low at Γ, to within 0.01 eV. r²SCAN+U's own gap is 2.69 eV, and direct. Here k is in the reciprocal axes of the conventional cell.", "Moments in r²SCANh: Fe 3.93 (3.93 before) μB, with a net moment of 0.00 μB per formula unit."]}, "run_times": {"this_calculation": ["r²SCANh single point with band energies (20 atoms, 36 k-points, bands at 8 k-points, spin-polarised): 83 s on 16 vCPUs (AMD EPYC).", "PBEsol+U single point (20 atoms, 18 k-points, spin-polarised): 19 s on 4 vCPUs (Intel Xeon).", "r²SCANh single point (20 atoms, 36 k-points, spin-polarised): 2.1 min on 16 vCPUs (AMD EPYC).", "Together these used 57 vCPU-minutes."]}}